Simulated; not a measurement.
{"material": "amorphous Tb₂O₃ on monolayer WSe₂", "family": "amorphous insulators on monolayer channels", "design": {"channel": "WSe2", "host": "Tb", "guest": null, "share": 0.1, "nitrogen": 0}, "what": "one periodic stack of amorphous Tb₂O₃ and monolayer WSe₂, with two interfaces", "formula": "Tb46W12H8O73Se24", "method": "A stack is periodic, with one perfect trigonal prismatic sheet of 12 formula units between the two faces of a film of the insulator. The film was melted and quenched alone by the learned potential PET-MAD, with every mass set to 25 u, and four hydrogens on each face, which extra anions balance (two H₂O in an oxide). Restraints kept it within 21 Å, the anions apart, and each hydrogen on an anion near its face. That potential, with D3's dispersion, laid the sheet on the film and set the stack's height. Then r²SCAN+rVV10 relaxed its atoms for up to about eight steps at Γ, and r²SCAN at one other k-point lined up the sheet and the film's middle by the potentials at their atoms. The insulator's edges are medians over 6 cells of the glass alone, which PET-MAD quenched and r²SCAN relaxed. They are from PBE0 with 1/ε∞ of exact exchange, in one snapshot of PET-MAD's zero-point and 300 K vibrations. The sheet is cut from the 2H crystal, as r²SCAN+rVV10 relaxes that. Its edges are the free sheet's in HSE06, each moved as spin–orbit coupling moves r²SCAN's. The code is our DFT code, but for the crystal, the spin–orbit shifts and the glass's ε∞, which are VASP's.", "check_against_measurements": {"summary": "This method failed its check, against 20 barriers for holes by photoemission on MoS₂ and WS₂ of one or more layers. A change of insulator was 1.31 eV off (root mean square), where 0.5 was allowed and predicting no change gives 1.28. The values were 1.0 eV off, and the worst, one each of TiO₂ and ZnO, 2.5 eV. Three changes of channel on silica were 0.95 eV off, against 0.57. Six conduction edges by internal photoemission were from 0.4 eV too low to 1.4 eV too high. These figures are from before hydrogen was tethered to the anions in the melt. The channel's gap, which the barrier for electrons subtracts, is unchecked, as are the density, the permittivity and the bonds.", "properties": {}}, "known_limit": "Where our DFT code holds a lanthanide's 4f shell in the core, it uses pslibrary's PAW files with an added f projector. That projector was set by agreement with VASP, so a repeat in VASP isn't wholly independent.", "caveats": ["The barriers rest on the dipoles of the film's faces, which the potential and the assumed amount of hydrogen set, and the standard errors leave that out. The potential feels no long-range field, and nothing keeps a film unpolarised. So a stack's barriers are for the film's middle, between faces whose own can differ by 2 eV. An insulator that is grown on a sheet may meet it quite differently, and its screening of the sheet's gap isn't included.", "A stack has a gap if r²SCAN gives it over 0.3 eV at its one k-point. The others are averaged in, and the mean is unsound if they are the majority.", "The learned potential treated Tb as Y. DFT has Tb with its 4f shell in the core, so the edges leave out any 4f levels.", "By our own rule, a cell is partly crystallised if its cations' strongest Bragg peak is over half a perfect crystal's. Glassy ones have 0.15 to 0.4 of it, and some lie between.", "The hybrid's gaps of these glasses can miss those of real films by about 2 eV either way. Silica's is 9.9 eV against a measured 8.9 (Afanas'ev and Stesmans, 2000).", "The quick quench leaves defects in some films, such as molecules of water, or silicon with under four anions."], "this_stack": {"electron_barrier_ev": 2.009, "hole_barrier_ev": 1.387, "r2scan_gap_at_one_k_point_ev": 1.84}, "mean_of_all_stacks": {"electron_barrier_ev": 2.622, "hole_barrier_ev": 0.774, "percent_with_a_gap": 100.0}, "partly_crystallised": false, "strongest_bragg_peak_of_the_cations": 0.354, "closest_pair_across_without_hydrogen": {"atoms": "Se–O", "angstrom": 2.76}, "hydrogens_on_no_anion": 0, "oxygens_with_two_or_more_hydrogens": 0, "quench_ps": 14.7, "structure_from_learned_potential": {"lattice_angstrom": [[11.424, 0.0, 0.0], [-5.712, 9.894, 0.0], [0.0, 0.0, 24.509]], "sites_fractional": [["W", 0.2049, 0.6749, 0.0673], ["Se", 0.8717, 0.3418, 0.9993], ["Se", 0.8736, 0.3433, 0.1357], ["W", 0.3744, 0.0101, 0.0694], ["Se", 0.0389, 0.6764, 0.9992], ["Se", 0.0387, 0.675, 0.1358], ["W", 0.2078, 0.1753, 0.068], ["Se", 0.8738, 0.8425, 0.0], ["Se", 0.8691, 0.8397, 0.1327], ["W", 0.3713, 0.5084, 0.0666], ["Se", 0.04, 0.1752, 0.0002], ["Se", 0.0385, 0.1757, 0.1341], ["W", 0.5391, 0.8421, 0.0675], ["Se", 0.2048, 0.5086, 0.9987], ["Se", 0.2053, 0.5084, 0.135], ["W", 0.5376, 0.3413, 0.0682], ["Se", 0.2103, 0.01, 0.0014], ["Se", 0.2063, 0.0087, 0.1362], ["W", 0.7033, 0.6733, 0.0662], ["Se", 0.372, 0.3408, 0.9995], ["Se", 0.3713, 0.3433, 0.1356], ["W", 0.8709, 0.0089, 0.067], ["Se", 0.5378, 0.6757, 0.9988], ["Se", 0.5384, 0.6736, 0.1338], ["W", 0.7061, 0.1768, 0.0682], ["Se", 0.3725, 0.8437, 0.0006], ["Se", 0.3719, 0.8401, 0.1356], ["W", 0.8727, 0.5085, 0.0673], ["Se", 0.5383, 0.1749, 0.0005], ["Se", 0.5409, 0.1779, 0.1371], ["W", 0.0412, 0.8425, 0.0675], ["Se", 0.7042, 0.5056, 0.9998], ["Se", 0.7059, 0.5093, 0.1346], ["W", 0.0385, 0.3437, 0.0673], ["Se", 0.7049, 0.0096, 0.9997], ["Se", 0.7055, 0.0085, 0.1356], ["Tb", 0.3088, 0.554, 0.5951], ["O", 0.4053, 0.4729, 0.393], ["O", 0.6231, 0.7612, 0.3354], ["Tb", 0.1968, 0.2133, 0.5173], ["Tb", 0.0094, 0.1601, 0.2652], ["Tb", 0.634, 0.7085, 0.8143], ["Tb", 0.2514, 0.7295, 0.3776], ["O", 0.5645, 0.4717, 0.2616], ["Tb", 0.2902, 0.2549, 0.663], ["Tb", 0.6861, 0.2878, 0.6763], ["O", 0.4485, 0.5099, 0.8193], ["Tb", 0.7438, 0.0231, 0.7222], ["O", 0.2855, 0.6028, 0.3122], ["O", 0.6419, 0.6124, 0.7391], ["Tb", 0.0106, 0.9141, 0.5948], ["O", 0.7898, 0.4974, 0.533], ["Tb", 0.5246, 0.0454, 0.8088], ["O", 0.0605, 0.6741, 0.3191], ["Tb", 0.2345, 0.8569, 0.6643], ["O", 0.0201, 0.3688, 0.7807], ["O", 0.0343, 0.2811, 0.3383], ["O", 0.275, 0.2794, 0.7521], ["Tb", 0.2487, 0.0757, 0.8548], ["O", 0.6007, 0.2421, 0.5857], ["Tb", 0.9442, 0.7811, 0.8647], ["O", 0.3686, 0.8919, 0.7427], ["O", 0.4465, 0.7467, 0.5478], ["Tb", 0.8701, 0.0692, 0.4982], ["O", 0.7091, 0.1831, 0.866], ["Tb", 0.8544, 0.633, 0.7361], ["O", 0.6226, 0.1341, 0.3184], ["O", 0.1191, 0.5638, 0.5521], ["Tb", 0.9521, 0.2269, 0.6248], ["O", 0.9164, 0.276, 0.5404], ["O", 0.9174, 0.3978, 0.6571], ["O", 0.257, 0.4309, 0.516], ["Tb", 0.0685, 0.4274, 0.4796], ["O", 0.3754, 0.9387, 0.594], ["O", 0.7259, 0.1136, 0.6469], ["Tb", 0.6461, 0.3247, 0.2876], ["O", 0.852, 0.352, 0.4378], ["O", 0.0949, 0.5116, 0.3954], ["O", 0.595, 0.875, 0.7893], ["O", 0.2521, 0.942, 0.3598], ["O", 0.2876, 0.6774, 0.661], ["O", 0.6362, 0.7649, 0.4567], ["O", 0.3581, 0.2559, 0.5752], ["Tb", 0.2036, 0.2886, 0.3847], ["Tb", 0.5625, 0.9334, 0.5986], ["Tb", 0.9222, 0.5546, 0.3944], ["O", 0.9167, 0.9063, 0.4681], ["O", 0.3744, 0.9561, 0.4698], ["Tb", 0.5385, 0.8937, 0.4593], ["Tb", 0.4047, 0.1028, 0.5367], ["Tb", 0.0696, 0.4752, 0.297], ["Tb", 0.8288, 0.2135, 0.3668], ["O", 0.1749, 0.0238, 0.6658], ["O", 0.8419, 0.4035, 0.3224], ["O", 0.0814, 0.7316, 0.4497], ["Tb", 0.6826, 0.6954, 0.6519], ["Tb", 0.0261, 0.9769, 0.7344], ["O", 0.6085, 0.8383, 0.671], ["O", 0.7526, 0.0346, 0.4207], ["O", 0.0218, 0.3348, 0.2313], ["Tb", 0.1204, 0.9407, 0.4377], ["Tb", 0.179, 0.7473, 0.7971], ["O", 0.5542, 0.5018, 0.5037], ["O", 0.4967, 0.7545, 0.2422], ["O", 0.7299, 0.4196, 0.7583], ["O", 0.8159, 0.0354, 0.3099], ["O", 0.7471, 0.5791, 0.412], ["O", 0.223, 0.2277, 0.2998], ["O", 0.5062, 0.2832, 0.3492], ["O", 0.082, 0.9525, 0.9057], ["O", 0.1765, 0.9977, 0.5273], ["O", 0.1756, 0.2278, 0.8667], ["O", 0.9489, 0.1002, 0.7003], ["Tb", 0.095, 0.8728, 0.301], ["Tb", 0.4518, 0.0844, 0.3876], ["Tb", 0.4318, 0.7431, 0.7287], ["O", 0.6957, 0.1717, 0.7549], ["O", 0.071, 0.6787, 0.7159], ["O", 0.0121, 0.1045, 0.571], ["Tb", 0.7665, 0.6845, 0.4935], ["Tb", 0.4327, 0.5894, 0.4715], ["O", 0.4782, 0.5291, 0.6266], ["Tb", 0.23, 0.3963, 0.8083], ["Tb", 0.5077, 0.3761, 0.7677], ["O", 0.3237, 0.6952, 0.4539], ["O", 0.5501, 0.2249, 0.4639], ["Tb", 0.7333, 0.2771, 0.5133], ["Tb", 0.5492, 0.3991, 0.4244], ["O", 0.9924, 0.9072, 0.3618], ["Tb", 0.7965, 0.8781, 0.3851], ["O", 0.7954, 0.7719, 0.575], ["O", 0.4926, 0.2968, 0.6843], ["O", 0.8574, 0.8197, 0.7936], ["O", 0.2739, 0.1775, 0.4369], ["Tb", 0.8401, 0.3577, 0.8105], ["Tb", 0.5975, 0.9255, 0.301], ["Tb", 0.9369, 0.5568, 0.5974], ["O", 0.4545, 0.1888, 0.8177], ["O", 0.9631, 0.6135, 0.8245], ["O", 0.1333, 0.9172, 0.7963], ["Tb", 0.2306, 0.7733, 0.5219], ["O", 0.7261, 0.6782, 0.8887], ["O", 0.2581, 0.6037, 0.7778], ["O", 0.0523, 0.2259, 0.454], ["O", 0.1677, 0.3752, 0.65], ["O", 0.0327, 0.9764, 0.2392], ["O", 0.7554, 0.5265, 0.6488], ["O", 0.0868, 0.7695, 0.5956], ["O", 0.3312, 0.9067, 0.8632], ["Tb", 0.1043, 0.4974, 0.706], ["Tb", 0.4629, 0.5819, 0.3076], ["Tb", 0.5751, 0.4226, 0.585], ["O", 0.9041, 0.8135, 0.6804], ["O", 0.6641, 0.0389, 0.5246], ["O", 0.4726, 0.8976, 0.373], ["H", 0.5978, 0.5146, 0.2267], ["H", 0.9706, 0.921, 0.211], ["H", 0.3042, 0.2269, 0.2904], ["H", 0.4089, 0.7281, 0.2277], ["H", 0.7073, 0.1773, 0.9051], ["H", 0.6784, 0.6191, 0.9186], ["H", 0.3389, 0.8813, 0.9001], ["H", 0.11, 0.1889, 0.8956]]}, "structure_after_r2scan": {"lattice_angstrom": [[11.424, 0.0, 0.0], [-5.712, 9.894, 0.0], [0.0, 0.0, 24.509]], "sites_fractional": [["W", 0.2186, 0.6347, 0.065], ["Se", 0.8855, 0.3028, 0.9959], ["Se", 0.885, 0.3028, 0.133], ["W", 0.3843, 0.969, 0.0663], ["Se", 0.0528, 0.6363, 0.9967], ["Se", 0.0513, 0.6341, 0.1332], ["W", 0.2183, 0.1351, 0.0653], ["Se", 0.8882, 0.8037, 0.9975], ["Se", 0.8832, 0.8001, 0.1314], ["W", 0.3834, 0.4685, 0.0646], ["Se", 0.0526, 0.1364, 0.997], ["Se", 0.0513, 0.138, 0.1325], ["W", 0.552, 0.8027, 0.0651], ["Se", 0.218, 0.4695, 0.9961], ["Se", 0.2173, 0.468, 0.1337], ["W", 0.5513, 0.3019, 0.0647], ["Se", 0.2196, 0.97, 0.9973], ["Se", 0.2181, 0.9692, 0.1346], ["W", 0.7169, 0.634, 0.064], ["Se", 0.3842, 0.3011, 0.9966], ["Se", 0.3851, 0.3029, 0.1331], ["W", 0.8854, 0.9702, 0.0647], ["Se", 0.549, 0.6351, 0.9968], ["Se", 0.5511, 0.635, 0.1325], ["W", 0.7189, 0.1362, 0.0643], ["Se", 0.3849, 0.8033, 0.9973], ["Se", 0.3846, 0.8014, 0.133], ["W", 0.8843, 0.4682, 0.0643], ["Se", 0.5495, 0.1341, 0.9971], ["Se", 0.5536, 0.137, 0.1336], ["W", 0.0543, 0.8034, 0.0653], ["Se", 0.7172, 0.4675, 0.9959], ["Se", 0.7183, 0.4684, 0.1326], ["W", 0.0516, 0.3041, 0.0648], ["Se", 0.7184, 0.9684, 0.9963], ["Se", 0.7186, 0.9698, 0.1332], ["Tb", 0.3059, 0.5639, 0.5965], ["O", 0.3966, 0.4776, 0.3913], ["O", 0.6159, 0.7689, 0.3396], ["Tb", 0.192, 0.2215, 0.5172], ["Tb", 0.003, 0.158, 0.2645], ["Tb", 0.637, 0.7376, 0.8144], ["Tb", 0.2481, 0.738, 0.3763], ["O", 0.5677, 0.4846, 0.2595], ["Tb", 0.2846, 0.2664, 0.6639], ["Tb", 0.6824, 0.2958, 0.6764], ["O", 0.4349, 0.5488, 0.7976], ["Tb", 0.7445, 0.0295, 0.7257], ["O", 0.2893, 0.6188, 0.3083], ["O", 0.6635, 0.6363, 0.7449], ["Tb", 0.0077, 0.9256, 0.5954], ["O", 0.7835, 0.5086, 0.5335], ["Tb", 0.5145, 0.0502, 0.8096], ["O", 0.0632, 0.6865, 0.3153], ["Tb", 0.2339, 0.8707, 0.6661], ["O", 0.0068, 0.3748, 0.7815], ["O", 0.0364, 0.2892, 0.3343], ["O", 0.2569, 0.2585, 0.7619], ["Tb", 0.2591, 0.1252, 0.8427], ["O", 0.5976, 0.2547, 0.5872], ["Tb", 0.9522, 0.841, 0.8605], ["O", 0.3605, 0.9008, 0.7455], ["O", 0.4406, 0.7575, 0.5472], ["Tb", 0.8656, 0.0822, 0.4991], ["O", 0.6987, 0.1716, 0.8683], ["Tb", 0.8603, 0.6419, 0.7361], ["O", 0.6224, 0.1447, 0.3197], ["O", 0.1157, 0.5706, 0.5555], ["Tb", 0.9488, 0.2416, 0.625], ["O", 0.9153, 0.2888, 0.5381], ["O", 0.9102, 0.4093, 0.6576], ["O", 0.2538, 0.4407, 0.5169], ["Tb", 0.0702, 0.4468, 0.4777], ["O", 0.3741, 0.9494, 0.5948], ["O", 0.7238, 0.1216, 0.649], ["Tb", 0.6423, 0.3328, 0.2872], ["O", 0.8503, 0.3714, 0.4367], ["O", 0.0882, 0.5163, 0.3895], ["O", 0.5816, 0.8903, 0.7923], ["O", 0.2461, 0.9477, 0.3618], ["O", 0.286, 0.6898, 0.6629], ["O", 0.6344, 0.7763, 0.4585], ["O", 0.3527, 0.2668, 0.5771], ["Tb", 0.1976, 0.2887, 0.3838], ["Tb", 0.5587, 0.9399, 0.6014], ["Tb", 0.9197, 0.5731, 0.3905], ["O", 0.9172, 0.921, 0.4702], ["O", 0.3655, 0.9624, 0.4697], ["Tb", 0.5343, 0.9037, 0.4615], ["Tb", 0.402, 0.113, 0.5378], ["Tb", 0.0708, 0.4863, 0.2945], ["Tb", 0.8329, 0.2301, 0.368], ["O", 0.1748, 0.0387, 0.6638], ["O", 0.8403, 0.4141, 0.3201], ["O", 0.0733, 0.7311, 0.4526], ["Tb", 0.6832, 0.7073, 0.6555], ["Tb", 0.0279, 0.0027, 0.733], ["O", 0.6035, 0.8455, 0.6759], ["O", 0.7463, 0.0473, 0.4217], ["O", 0.0305, 0.3394, 0.2275], ["Tb", 0.1182, 0.9423, 0.4395], ["Tb", 0.1718, 0.7669, 0.8009], ["O", 0.5488, 0.5105, 0.504], ["O", 0.5066, 0.7649, 0.2405], ["O", 0.7284, 0.4275, 0.7579], ["O", 0.8152, 0.0417, 0.3126], ["O", 0.7372, 0.5841, 0.412], ["O", 0.1886, 0.162, 0.3066], ["O", 0.4951, 0.2895, 0.347], ["O", 0.1039, 0.0078, 0.9038], ["O", 0.1736, 0.006, 0.5289], ["O", 0.2112, 0.2888, 0.8766], ["O", 0.9511, 0.1239, 0.6982], ["Tb", 0.0907, 0.8861, 0.3006], ["Tb", 0.4477, 0.0917, 0.3883], ["Tb", 0.4202, 0.7412, 0.7344], ["O", 0.6897, 0.1779, 0.7554], ["O", 0.0725, 0.6945, 0.7163], ["O", 0.0097, 0.1176, 0.5716], ["Tb", 0.764, 0.6931, 0.4941], ["Tb", 0.4277, 0.5973, 0.4701], ["O", 0.4744, 0.5396, 0.6317], ["Tb", 0.2164, 0.4067, 0.8056], ["Tb", 0.5157, 0.402, 0.7658], ["O", 0.3082, 0.6943, 0.4548], ["O", 0.5457, 0.2317, 0.4637], ["Tb", 0.7316, 0.2917, 0.513], ["Tb", 0.5427, 0.4052, 0.4246], ["O", 0.9719, 0.8727, 0.3662], ["Tb", 0.794, 0.8871, 0.3873], ["O", 0.7899, 0.7774, 0.5769], ["O", 0.4884, 0.3131, 0.6858], ["O", 0.854, 0.8963, 0.7959], ["O", 0.271, 0.1833, 0.438], ["Tb", 0.8193, 0.346, 0.8116], ["Tb", 0.5954, 0.9342, 0.303], ["Tb", 0.9324, 0.5693, 0.5975], ["O", 0.4735, 0.2222, 0.8185], ["O", 0.9554, 0.6606, 0.8236], ["O", 0.1273, 0.941, 0.7956], ["Tb", 0.2283, 0.782, 0.5249], ["O", 0.7299, 0.7053, 0.8868], ["O", 0.2341, 0.6141, 0.7813], ["O", 0.0489, 0.2397, 0.4512], ["O", 0.1674, 0.3895, 0.6548], ["O", 0.985, 0.9516, 0.2385], ["O", 0.7509, 0.5363, 0.6503], ["O", 0.0848, 0.7805, 0.5968], ["O", 0.3236, 0.9321, 0.8635], ["Tb", 0.097, 0.5121, 0.707], ["Tb", 0.4648, 0.591, 0.307], ["Tb", 0.5716, 0.4359, 0.5864], ["O", 0.9054, 0.8278, 0.6827], ["O", 0.6584, 0.05, 0.527], ["O", 0.4689, 0.9055, 0.3742], ["H", 0.6045, 0.5334, 0.2258], ["H", 0.8957, 0.8831, 0.2276], ["H", 0.2845, 0.1934, 0.3036], ["H", 0.4115, 0.7316, 0.2345], ["H", 0.7202, 0.1432, 0.9019], ["H", 0.6918, 0.64, 0.9156], ["H", 0.3202, 0.923, 0.9027], ["H", 0.1479, 0.2338, 0.9045]]}, "definitions": "The barrier for holes is the channel's valence edge less the insulator's, and that for electrons is the insulator's conduction edge less the channel's. By our own rule, the glass's valence edge passes over one filled level for every 20 anions, which in oxides usually puts it 0.2 to 0.7 eV under the highest, and with nitrogen can put it further. Its conduction edge passes over up to as many empty levels that are spread over fewer than ten atoms.", "run_times": ["r²SCAN and HSE06 on the channel in our DFT code, 2 runs (3 to 12 atoms): 24 to 45 s each on 16 vCPUs (AMD EPYC, Intel Xeon).", "melt, quench and vibrations of the glass with PET-MAD, 6 runs (95 atoms): 2,027 to 2,539 s each on 4 vCPUs (AMD EPYC).", "r²SCAN relaxation of the glass in our DFT code, 6 runs (95 atoms): 109 to 561 s each on 16 vCPUs (AMD EPYC, Intel Xeon).", "levels of the glass in our DFT code, once with HSE06 and twice with dielectric-dependent PBE0, 6 runs (95 atoms): 208 to 405 s each on 16 vCPUs (AMD EPYC).", "melt and quench of the film with PET-MAD, 16 runs (127 atoms): 1,798 to 2,448 s each on 4 vCPUs (AMD EPYC).", "relaxation of the sheet on the film with PET-MAD and D3, 16 runs (163 atoms): 345 to 627 s each on 4 vCPUs (AMD EPYC).", "r²SCAN+rVV10 relaxation of the stack in our DFT code, 16 runs (163 atoms): 105 to 261 s each on 16 vCPUs (AMD EPYC, Intel Xeon)."]}